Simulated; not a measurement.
{"formula": "Zr2AsTe2", "space_group": "R-3m", "property": "electric field gradients and quadrupole couplings", "method": {"name": "r²SCAN+rVV10", "program": "dft", "known_error": "In our tests on 74 crystals, 83 quadrupole couplings of various elements lay typically 10% from the measured ones, and within 25% four times in five, though small ones can be far off."}, "notes": ["The gradients are for atoms at rest. Vzz is the tensor's principal value of largest size. A coupling is the size of eQVzz/h, for the isotope's tabulated quadrupole moment Q (Stone, IAEA, INDC(NDS)-0833, 2021).", "Spin–orbit coupling is left out, which can move the gradients at and beside Te. In our tests it moved some heavy elements' by next to nothing, and Bi's in Bi₂Se₃ by over half."], "caution": "Some of these results are doubtful; see the notes after them.", "values": {"sites": {"Zr": {"Vzz_1e21_V_per_m2": -2.51, "asymmetry": 0.0, "isotope": "91Zr", "quadrupole_coupling_size_MHz": 10.7, "highest_NQR_line_MHz": 3.21}, "As": {"Vzz_1e21_V_per_m2": -1.42, "asymmetry": 0.0, "Vzz_axis": "along c", "isotope": "75As", "quadrupole_coupling_size_MHz": 10.7, "highest_NQR_line_MHz": 5.35}, "Te": {"Vzz_1e21_V_per_m2": -3.13, "asymmetry": 0.0}}}, "structure": {"cell": {"a": 3.901, "c": 29.793}, "sites": [["Zr", "6c", 0, 0, 0.3845], ["As", "3a", 0, 0, 0], ["Te", "6c", 0, 0, 0.2207]], "relaxed_in": "r²SCAN+rVV10", "starting_structure": "a calculated one from the Alexandria database"}, "ground_state": {"method": "r²SCAN+rVV10", "program": "dft", "energy_above_hull_meV_per_atom": 0, "magnetic_order": "none"}, "notes_on_the_results": {"notes": ["By Löwdin's projections, As's p orbital along the axis of Vzz holds 1.32 electrons, and the two across it 1.31 each on average. These counts move charge from anions to cations, so they compare only between sites with like neighbours, and to about 0.03 electron. In our tests an imbalance of under 0.2 electron followed the gradient poorly.", "At Zr and Te, a coarser mesh of k-points may change the gradient by up to a quarter, or by 0.04 × 10²¹ V/m² where it is small."]}, "run_times": {"this_property": ["r²SCAN+rVV10 single point with electric field gradients, 2 runs (5 atoms): 9 s (2,000 k-points) and 13 s (3,267 k-points) on 16 vCPUs (AMD EPYC).", "r²SCAN+rVV10 single point (5 atoms, 784 k-points): 19 s on 4 vCPUs (AMD EPYC).", "Together these used 7.1 vCPU-minutes."]}}